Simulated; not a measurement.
{"series": "Ti(N(CH3)2)2Cl* → Ti(N(CH3)2)Cl* + N(CH3)2*, on the clean faces of conductors", "what_changes": "the face", "about": "These values are gathered from the members' own records, and the series may have further members that aren't given here. A pair of members is compared in the methods that have both. The methods disagree on it if two put it in opposite orders, each by more than any stated margin, and it's otherwise too close to tell if one is within that margin. Signs are counted likewise. A percentage is null where the mean size is within the margin. Agreement between methods doesn't show that they're right.", "quantities": [{"quantity": "the reaction's energy, in eV", "methods_and_checks": ["Plane-wave PAW DFT. rev-vdW-DF2 made the structures and vibrations, from starts that learned potentials proposed, and r²SCAN+rVV10, optB88-vdW and RPBE are single points on those structures. optB88-vdW is close kin to rev-vdW-DF2, so their agreement shows little, and RPBE has no dispersion, so it binds large fragments too weakly. A star marks what is adsorbed. Each fragment is alone in its cell on a clean face, where a film that grows is crowded and rough. Energies are electronic, with no zero-point energy unless they say so. Against 9 binding energies of H, O and small molecules on Ru, Rh and Ir, derived from measurements, the mean absolute error was 0.33 eV (29% of the mean size) in rev-vdW-DF2, 0.49 (43%) in r²SCAN+rVV10, 0.33 (29%) in optB88-vdW and 0.29 (25%) in RPBE. In rev-vdW-DF2, all of them were too strong. RPBE's error is mostly that of NH₃ and two alkanes, which it binds too weakly or not at all. In rev-vdW-DF2, 7 differences between them of over 0.2 eV (0.61 on average) were 25% off, and 100% had the right sign. So rev-vdW-DF2 missed our pass mark (0.2 eV and 25%, with differences under 50% off and 85% right in sign). Trends between faces are barely tested. No measured case had a halogen, a precursor or a large ligand, or was on Mo or a compound. In all 26 whole reactions that were checked against tabulated enthalpies (of metal halides, carbonyls and RuO₄), all four methods put the way from the gaseous precursor to the film too far uphill, by a mean 1.6 to 1.9 eV a molecule (47% to 57% of the mean size). Their spread doesn't show this error, and how it's shared among the steps is unknown."], "members": [{"member": "Al₃Ti(110)", "note": "Ti(N(CH3)2)Cl* has a moment in r²SCAN+rVV10 that differs from rev-vdW-DF2's by over 2 μB, so that energy may include the slab's own magnetism. Ti(N(CH3)2)Cl* had the program's warning on its electronic state: unconfirmed state.", "rev-vdW-DF2": 0.09, "r²SCAN+rVV10": -0.03, "optB88-vdW": 0.12, "RPBE": -0.05}, {"member": "C49-TiSi₂(021)", "rev-vdW-DF2": -0.55, "r²SCAN+rVV10": -0.56, "optB88-vdW": -0.48, "RPBE": -0.43}, {"member": "C54-TiSi₂(111)", "rev-vdW-DF2": -0.23, "r²SCAN+rVV10": -0.27, "optB88-vdW": -0.16, "RPBE": -0.2}, {"member": "C54-TiSi₂(131)", "rev-vdW-DF2": 0.07, "r²SCAN+rVV10": 0.19, "optB88-vdW": 0.1, "RPBE": -0.09}, {"member": "TiN(100)", "rev-vdW-DF2": 0.9, "r²SCAN+rVV10": 0.83, "optB88-vdW": 0.86, "RPBE": 0.52}, {"member": "Ti₅Si₃(0001)", "note": "Ti(N(CH3)2)2Cl* has no spin in r²SCAN+rVV10, which would make the slab a stronger magnet. Its energy includes rev-vdW-DF2's change with spin less the clean slab's, of -0.04 eV. Ti(N(CH3)2)2Cl* had the program's warning on its electronic state: unconfirmed state. Ti(N(CH3)2)Cl* has no spin in r²SCAN+rVV10, which would make the slab a stronger magnet. Its energy includes rev-vdW-DF2's change with spin less the clean slab's, of -0.04 eV. Ti(N(CH3)2)Cl* had the program's warning on its electronic state: unconfirmed state. N(CH3)2* has no spin in r²SCAN+rVV10, which would make the slab a stronger magnet. Its energy includes rev-vdW-DF2's change with spin less the clean slab's, of -0.04 eV. N(CH3)2* had the program's warning on its electronic state: unconfirmed state.", "rev-vdW-DF2": -0.11, "r²SCAN+rVV10": -0.12, "optB88-vdW": 0.04, "RPBE": 0.14}, {"member": "γ-TiAl(110)", "note": "Ti(N(CH3)2)Cl* has a moment, but r²SCAN+rVV10 would make the whole slab a magnet. So that method ran without spin, and its energy includes rev-vdW-DF2's change with spin, of -0.02 eV. Ti(N(CH3)2)Cl* has a moment in RPBE that differs from rev-vdW-DF2's by over 2 μB, so that energy may include the slab's own magnetism.", "rev-vdW-DF2": 0.22, "r²SCAN+rVV10": 0.32, "optB88-vdW": 0.24, "RPBE": 0.09}], "agreement": {"margin": 0.05, "all methods but RPBE": {"on_each_member's_sign": {"agree": 5, "disagree": 0, "too_close_to_tell": 2}, "on_each_pair's_order": {"agree": 20, "disagree": 0, "too_close_to_tell": 1}}, "all methods": {"on_each_member's_sign": {"agree": 4, "disagree": 2, "too_close_to_tell": 1}, "on_each_pair's_order": {"agree": 17, "disagree": 2, "too_close_to_tell": 2}}, "r²SCAN+rVV10 against rev-vdW-DF2": {"on_each_member's_sign": {"agree": 6, "disagree": 0, "too_close_to_tell": 1}, "on_each_pair's_order": {"agree": 20, "disagree": 0, "too_close_to_tell": 1}, "mean_difference": -0.00429, "mean_absolute_difference_as_percent_of_the_mean_size": 21.7, "mean_absolute_difference_in_changes_between_members_as_percent_of_their_mean_size": 20.0}, "optB88-vdW against rev-vdW-DF2": {"on_each_member's_sign": {"agree": 6, "disagree": 0, "too_close_to_tell": 1}, "on_each_pair's_order": {"agree": 20, "disagree": 0, "too_close_to_tell": 1}, "mean_difference": 0.0471, "mean_absolute_difference_as_percent_of_the_mean_size": 18.9, "mean_absolute_difference_in_changes_between_members_as_percent_of_their_mean_size": 13.0}, "RPBE against rev-vdW-DF2": {"on_each_member's_sign": {"agree": 4, "disagree": 2, "too_close_to_tell": 1}, "on_each_pair's_order": {"agree": 17, "disagree": 2, "too_close_to_tell": 2}, "mean_difference": -0.0586, "mean_absolute_difference_as_percent_of_the_mean_size": 55.8, "mean_absolute_difference_in_changes_between_members_as_percent_of_their_mean_size": 48.1}}}, {"quantity": "the barrier, as the rise from the reactants to the highest of them, the top and the products, in eV", "methods_and_checks": ["Plane-wave PAW DFT. rev-vdW-DF2 made the structures and vibrations, from starts that learned potentials proposed, and r²SCAN+rVV10, optB88-vdW and RPBE are single points on those structures. optB88-vdW is close kin to rev-vdW-DF2, so their agreement shows little, and RPBE has no dispersion, so it binds large fragments too weakly. A star marks what is adsorbed. Each fragment is alone in its cell on a clean face, where a film that grows is crowded and rough. Energies are electronic, with no zero-point energy unless they say so. Against 15 barriers of small molecules on Ru, Rh, Ir and NiAl, derived from measurements (three are those of functionals that match molecular beams, one of them RPBE), the mean absolute error was 0.41 eV (46% of the mean size) in rev-vdW-DF2, 0.50 (55%) in r²SCAN+rVV10, 0.35 (39%) in optB88-vdW and 0.16 (18%) in RPBE. On average rev-vdW-DF2 put the 7 from the gas 0.56 eV (77%) too low, the 5 splittings on the surface 0.29 eV (31%) too low and the 3 recombinations 0.28 eV (22%) too high. In rev-vdW-DF2, 29 differences between them of over 0.2 eV (0.87 on average) were 58% off, and 86% had the right sign. So rev-vdW-DF2 missed our pass mark (0.2 eV and 25%, with differences under 50% off and 85% right in sign). RPBE met it. Trends between faces are barely tested. No measured case had a halogen, a precursor or a large ligand, or was on Mo or a silicide. In all 26 whole reactions that were checked against tabulated enthalpies (of metal halides, carbonyls and RuO₄), all four methods put the way from the gaseous precursor to the film too far uphill, by a mean 1.6 to 1.9 eV a molecule (47% to 57% of the mean size). Their spread doesn't show this error, and how it's shared among the steps is unknown."], "members": [{"member": "Al₃Ti(110)", "note": "Ti(N(CH3)2)Cl* has a moment in r²SCAN+rVV10 that differs from rev-vdW-DF2's by over 2 μB, so that energy may include the slab's own magnetism. Ti(N(CH3)2)Cl* had the program's warning on its electronic state: unconfirmed state. The top has a moment in r²SCAN+rVV10 that differs from rev-vdW-DF2's by over 2 μB, so that energy may include the slab's own magnetism.", "rev-vdW-DF2": 0.87, "r²SCAN+rVV10": 0.84, "optB88-vdW": 0.84, "RPBE": 0.74}, {"member": "C49-TiSi₂(021)", "rev-vdW-DF2": 0.1, "r²SCAN+rVV10": 0.1, "optB88-vdW": 0.1, "RPBE": 0.02}, {"member": "C54-TiSi₂(111)", "rev-vdW-DF2": 0.06, "r²SCAN+rVV10": 0.06, "optB88-vdW": 0.05, "RPBE": 0.0}, {"member": "C54-TiSi₂(131)", "rev-vdW-DF2": 1.1, "r²SCAN+rVV10": 1.26, "optB88-vdW": 1.09, "RPBE": 1.08}, {"member": "TiN(100)", "rev-vdW-DF2": 1.56, "r²SCAN+rVV10": 1.55, "optB88-vdW": 1.5, "RPBE": 1.44}, {"member": "Ti₅Si₃(0001)", "note": "Ti(N(CH3)2)2Cl* has no spin in r²SCAN+rVV10, which would make the slab a stronger magnet. Its energy includes rev-vdW-DF2's change with spin less the clean slab's, of -0.04 eV. Ti(N(CH3)2)2Cl* had the program's warning on its electronic state: unconfirmed state. Ti(N(CH3)2)Cl* has no spin in r²SCAN+rVV10, which would make the slab a stronger magnet. Its energy includes rev-vdW-DF2's change with spin less the clean slab's, of -0.04 eV. Ti(N(CH3)2)Cl* had the program's warning on its electronic state: unconfirmed state. N(CH3)2* has no spin in r²SCAN+rVV10, which would make the slab a stronger magnet. Its energy includes rev-vdW-DF2's change with spin less the clean slab's, of -0.04 eV. N(CH3)2* had the program's warning on its electronic state: unconfirmed state. The top has no spin in r²SCAN+rVV10, which would make the slab a stronger magnet. Its energy includes rev-vdW-DF2's change with spin less the clean slab's, of -0.04 eV. The top had the program's warning on its electronic state: changed order, unconfirmed state.", "rev-vdW-DF2": 0.56, "r²SCAN+rVV10": 0.64, "optB88-vdW": 0.59, "RPBE": 0.49}, {"member": "γ-TiAl(110)", "note": "Ti(N(CH3)2)Cl* has a moment, but r²SCAN+rVV10 would make the whole slab a magnet. So that method ran without spin, and its energy includes rev-vdW-DF2's change with spin, of -0.02 eV. Ti(N(CH3)2)Cl* has a moment in RPBE that differs from rev-vdW-DF2's by over 2 μB, so that energy may include the slab's own magnetism. The top has a moment, but r²SCAN+rVV10 would make the whole slab a magnet. So that method ran without spin, and its energy includes rev-vdW-DF2's change with spin, of -0.03 eV. The top has a moment in RPBE that differs from rev-vdW-DF2's by over 2 μB, so that energy may include the slab's own magnetism.", "rev-vdW-DF2": 0.85, "r²SCAN+rVV10": 0.97, "optB88-vdW": 0.87, "RPBE": 0.86}], "agreement": {"margin": 0.05, "all methods but RPBE": {"on_each_member's_sign": {"agree": 6, "disagree": 0, "too_close_to_tell": 1}, "on_each_pair's_order": {"agree": 19, "disagree": 0, "too_close_to_tell": 2}}, "all methods": {"on_each_member's_sign": {"agree": 5, "disagree": 0, "too_close_to_tell": 2}, "on_each_pair's_order": {"agree": 19, "disagree": 0, "too_close_to_tell": 2}}, "r²SCAN+rVV10 against rev-vdW-DF2": {"on_each_member's_sign": {"agree": 7, "disagree": 0}, "on_each_pair's_order": {"agree": 19, "disagree": 0, "too_close_to_tell": 2}, "mean_difference": 0.0457, "mean_absolute_difference_as_percent_of_the_mean_size": 7.8, "mean_absolute_difference_in_changes_between_members_as_percent_of_their_mean_size": 13.4}, "optB88-vdW against rev-vdW-DF2": {"on_each_member's_sign": {"agree": 6, "disagree": 0, "too_close_to_tell": 1}, "on_each_pair's_order": {"agree": 19, "disagree": 0, "too_close_to_tell": 2}, "mean_difference": -0.00857, "mean_absolute_difference_as_percent_of_the_mean_size": 3.1, "mean_absolute_difference_in_changes_between_members_as_percent_of_their_mean_size": 5.6}, "RPBE against rev-vdW-DF2": {"on_each_member's_sign": {"agree": 5, "disagree": 0, "too_close_to_tell": 2}, "on_each_pair's_order": {"agree": 19, "disagree": 0, "too_close_to_tell": 2}, "mean_difference": -0.0671, "mean_absolute_difference_as_percent_of_the_mean_size": 9.6, "mean_absolute_difference_in_changes_between_members_as_percent_of_their_mean_size": 9.4}}}]}